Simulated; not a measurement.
{"formula": "In2NpBr4F2", "space_group": "C2/m", "property": "Bader charges", "method": {"name": "r²SCAN+rVV10, with Bader's analysis of the density", "program": "our DFT code", "known_error": "In our tests on over 100 crystals, our DFT code's and VASP's mean charges of an element differed by 0.01 e in the median, and by about 0.3 e at most, in perchlorates, where our DFT code's match a calculation with all the electrons."}, "notes": ["A Bader charge is not an oxidation state: in a salt it's usually smaller, and in an alloy it also counts how the atoms share the space.", "Our own script averages the atoms' charges, and gives any maximum of the density on a bond between two like atoms of a non-metal or metalloid to those atoms.", "The values leave out spin–orbit coupling.", "The remaining notes are on the crystal's structure and ground state.", "A partly filled 5f shell has several states in r²SCAN, and a calculation can end in one that is up to 0.1 eV per atom above the lowest, with another gap and another ranking of the magnetic orders.", "The ground state's moments on neptunium are the spins alone, without the orbital moments that spin–orbit coupling brings. The real moments on neptunium, and their order, may be quite different, or they may vanish.", "r²SCAN puts the filled 5f levels of neptunium too high and the empty ones too low, so the real gap may be much wider than r²SCAN's, as it was by 1.5 to 2 eV in our tests of three dioxides.", "r²SCAN+rVV10 can choose the wrong magnetic order, or give one to a crystal that really has none."], "caution": "The crystal's structure or ground state is in some doubt; see the notes after the results.", "values": {"mean_charges_e": {"In": 0.81, "Np": 2.37, "Br": -0.63, "F": -0.73}, "mean_basin_volumes_Å3": {"In": 30.5, "Np": 18.5, "Br": 35.5, "F": 16.4}}, "structure": {"cell": {"a": 11.675, "b": 7.744, "c": 5.719, "beta": 100.49}, "sites": [["In", "4i", 0.3082, 0, 0.6642], ["Np", "2a", 0, 0, 0], ["Br", "8j", 0.1122, 0.2557, 0.7812], ["F", "4i", 0.1414, 0, 0.2871]], "relaxed_in": "r²SCAN+rVV10", "starting_structure": "a calculated one from the Alexandria database"}, "ground_state": {"method": "r²SCAN+rVV10", "program": "our DFT code", "energy_above_hull_meV_per_atom": 176, "magnetic_order": "ferromagnetic", "kind_of_order_is_decided_in_this_method": false}, "notes_on_the_results": {"notes": ["The remaining notes are on the crystal's structure and ground state.", "The crystal's relaxation moved far from the starting structure.", "The magnetic order is undecided, since the lowest states are too close to rank with confidence.", "The gap depends on the order: in r²SCAN+rVV10 and on the same k-points, another state, with opposed spins and no net moment, has a gap that is 0.07 eV wider."]}, "run_times": {"this_property": ["Our DFT code, r²SCAN+rVV10 single point with Bader charges (9 atoms, 196 k-points, spin-polarised): 34 s on 16 vCPUs (AMD EPYC)."]}}